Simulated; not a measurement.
{"formula": "BeO", "crystal": "BeO", "space_group": "P6_3mc", "property": "how much a point defect lowers the lattice thermal conductivity", "of": {"defect": "Ga on Be's site", "site": "2b (0.3333, 0.6667, 0.0001)", "charge": 1, "unpaired_electrons": 0, "guest's_distance_from_that_site_in_r²SCAN_Å": 0.02, "masses_amu": {"Ga": 69.7, "Be": 9.0}, "1e20_per_cm3_as_percent_of_the_atoms": 0.069}, "series": ["Defects on Be's site in BeO, at a charge of +1, as scatterers of heat", "Ga on Be's site in BeO, at each charge, as a scatterer of heat", "Ga on Be's site in different crystals, at a charge of +1, as a scatterer of heat"], "method": {"programs": "VASP 6.6.1 for the forces, phono3py 4.13 for three-phonon scattering and the Boltzmann equation, FourPhonon 1.3 for four-phonon scattering, and our own scripts for the sum over the three lowest branches, isotope scattering (by Tamura's formula), relaxations, force constants and T-matrix", "steps": ["The defect's spin and starting structure were taken from a separate search of ours in VASP, among several structures. By that search's energies in r²SCAN, set against HSE06's band edges, this is its stable charge for Fermi levels from 0 to 7.08 eV above the valence-band top, in a gap of 9.56 eV.", "It was relaxed in r²SCAN in supercells of 72 and 192 sites, and from r²SCAN's structure in HSE06 and in PBEsol in 72, each at that method's own lattice constants, in a uniform background charge. Since one k-point can distort a defect in the small supercell, r²SCAN relaxed it there with 3 symmetric ones, and the force that one alone then leaves was taken out of the other two methods' relaxations. Its distances and stretching constants are given for the large supercell in r²SCAN, and for the small one in the other two.", "In each of those, force constants were calculated for the guest and its first neighbours, and for any far-moved or spin-bearing atoms and their neighbours, by moves of ±0.02 Å, with symmetry used for equivalent atoms. In r²SCAN's small supercell that was done for the nearest 18 atoms, out to about the second neighbours, and every method takes the outer ones' part from there. HSE06 and PBEsol take the change from the small supercell to the large one from r²SCAN. Further out, to about 7 Å, the change in the force constants comes from the defect's strain and the pure crystal's third-order constants.", "Each phonon's rate of scattering is the T-matrix's, which holds to all orders for one defect in an endless crystal (after Mingo and others, 2010). It's averaged over the defect's orientations, multiplied by the concentration, and added to the phonon's other rates. A rate that is given for a frequency is a weighted mean over the phonons within about 12% of it, each scaled to it as the fourth power (or within about 20% and as the square, for the pure crystal's). So near a sharp resonance it can be far from the rate at that very frequency. Mass and bonds interfere, so their separate parts don't add up to the whole. A resonance here is a frequency at which one scattering channel's phase shift rises through an odd multiple of π/2, where that channel scatters as strongly as it can. It may be sharp or very broad, and is counted only if the shift goes on by at least 0.1π before it falls back. The shifts are found with the crystal's spectrum smoothed over about 0.2% of its highest frequency, so a resonance that needs a sharper feature of that spectrum, such as a flat band's edge, isn't counted. In 200 tests on coarser grids of frequencies and wavevectors, 96% gave the same result within 3%. In the others the lowest resonance moved by up to 60%, or was found on only one grid.", "The pure crystal was relaxed in each method, at 0 K and with no thermal expansion. HSE06's was relaxed in r²SCAN with the hybrid's change in the forces and stress added, as found in a supercell of 72 atoms.", "Its harmonic force constants come from moving each atom by ±0.02 Å, in r²SCAN in a supercell of 192 atoms. HSE06's and PBEsol's are those, plus the method's own difference from r²SCAN in 72 atoms. Each supercell has one k-point, away from Γ, and a cutoff of 420 eV. The dipoles' long-range part has VASP's Born charges in PBEsol, and the electronic permittivity in r²SCAN from our DFT code. It's multiplied by 0.97 in HSE06 and 0.87 in PBEsol, as fitted to their distant force constants.", "Its third- and fourth-order constants were fitted to the forces in small, randomly shaken supercells, in r²SCAN and in PBEsol. HSE06 has no fit of its own. It takes r²SCAN's, with the third order multiplied by 1.06, the ratio of the two methods' cubic forces in one shaken supercell.", "The conductivity is the lattice's alone, with three-phonon, four-phonon and natural isotope scattering, and is a mean over directions unless one is named. Relaxation times were summed over a mesh of 10,625 wavevectors, except in the three lowest branches, which our own script summed over 6,000 distinct ones that crowd towards Γ. There the three- and four-phonon rates are interpolated, with the three-phonon ones near Γ calculated on meshes two and four times as fine. For longer waves than were calculated, both are taken to fall as the square of the frequency. What the full solution of the Boltzmann equation adds to the relaxation times' result was taken from a mesh of 2,025 wavevectors, and the tunnelling between branches was added."], "known_error": "This method missed our pass mark against measurements at 300 K. For 11 impurities that give few free carriers, r²SCAN's added thermal resistivity is typically off by a factor of 1.6, either way, where the mark was 1.5. The worst three are off by 2.5 to 3, and the conductivity itself typically by 22%. Of 21 pairs of their samples that differ clearly, 15 are in the right order. A twelfth impurity gave no result. No oxide is in that check. It's much worse for dopants that give free carriers. For five in Si, 3C-SiC and GaN, the measured added resistivity is typically four times r²SCAN's, and can be far more, probably because the carriers' own scattering is left out. So these values aren't those of a crystal with that many free carriers. The change in the force constants is cut off beyond the nearest atoms, in every method alike. Against r²SCAN's own forces for a frozen sound wave, on ten dopants, that put the bonds' part of the scattering off by about 10% in the middle of the acoustic band, and by a typical factor of 1.5 (2.7 at worst) at the lowest frequencies tested, either way. Against published calculations of 12 defects, r²SCAN's added resistivity is within 40% for nine. For three shallow dopants it's about two to four times smaller than theirs, which we haven't explained."}, "results": {"r²SCAN": {"mean_conductivity_at_300_K_without_free_carriers_W_per_m_K": {"pure": 348, "1e17 per cm³": 347, "1e18 per cm³": 342, "1e19 per cm³": 303, "1e20 per cm³": 167, "1e21 per cm³": 43.8}, "defects_per_cm3_that_lower_it_by": {"a tenth": 7.2e+18, "half": 9.1e+19}, "with_1e20_defects_per_cm3": {"fall_at_300_K_percent": 52, "added_thermal_resistivity_at_300_K_m_K_per_kW": 3.1, "conductivity_at_300_K_with_part_of_the_scattering_W_per_m_K": {"the change of mass alone": 185, "the change of the bonds alone": 245}, "other_conductivities_W_per_m_K": {"across c, at 300 K": {"pure": 346, "with_defects": 164}, "along c, at 300 K": {"pure": 353, "with_defects": 172}, "at 200 K": {"pure": 692, "with_defects": 207}, "at 400 K": {"pure": 228, "with_defects": 137}, "at 600 K": {"pure": 131, "with_defects": 95.9}, "with boundaries that limit free paths to 20 nm, at 300 K": {"pure": 55.0, "with_defects": 44.7}, "with boundaries that limit free paths to 100 nm, at 300 K": {"pure": 155, "with_defects": 95.5}, "with boundaries that limit free paths to 1000 nm, at 300 K": {"pure": 291, "with_defects": 142}}, "below_which_half_of_the_heat_is_carried_by_relaxation_times_at_300_K": {"frequency_THz": {"pure": 11}, "free_path_nm": {"pure": 87}}, "mean_scattering_rates_of_phonons_at_300_K_per_ns": {"3 THz": {"by_the_defects": 5.5, "by_their_mass_alone": 3.8, "by_their_bonds_alone": 0.23, "in_the_pure_crystal": 11}, "4 THz": {"by_the_defects": 45, "by_their_mass_alone": 22, "by_their_bonds_alone": 0.83, "in_the_pure_crystal": 22}, "6 THz": {"by_the_defects": 320, "by_their_mass_alone": 390, "by_their_bonds_alone": 5.9, "in_the_pure_crystal": 56}, "8 THz": {"by_the_defects": 90, "by_their_mass_alone": 100, "by_their_bonds_alone": 33, "in_the_pure_crystal": 85}, "12 THz": {"by_the_defects": 71, "by_their_mass_alone": 51, "by_their_bonds_alone": 53, "in_the_pure_crystal": 73}, "16 THz": {"by_the_defects": 78, "by_their_mass_alone": 64, "by_their_bonds_alone": 37, "in_the_pure_crystal": 89}}}, "lowest_resonance": {"frequency_THz": 5.2}, "the_guest's_neighbours": [{"to": "3 O", "distance_Å": 1.81, "stretching_constant_eV_per_Å2": 17.4}, {"to": "1 O", "distance_Å": 1.82, "stretching_constant_eV_per_Å2": 15.8}], "Be's_neighbours_in_the_pure_crystal": [{"to": "3 O", "distance_Å": 1.64, "stretching_constant_eV_per_Å2": 5.0}, {"to": "1 O", "distance_Å": 1.65, "stretching_constant_eV_per_Å2": 4.6}], "principal_stiffnesses_against_moving_that_atom_alone_eV_per_Å2": {"Ga": [27.9, 31.3, 31.3], "Be in the pure crystal": [15.8, 16.9, 16.9]}}, "HSE06": {"mean_conductivity_at_300_K_without_free_carriers_W_per_m_K": {"pure": 377, "1e17 per cm³": 377, "1e18 per cm³": 371, "1e19 per cm³": 327, "1e20 per cm³": 178, "1e21 per cm³": 47.2}, "defects_per_cm3_that_lower_it_by": {"a tenth": 6.9e+18, "half": 8.8e+19}, "with_1e20_defects_per_cm3": {"fall_at_300_K_percent": 53, "added_thermal_resistivity_at_300_K_m_K_per_kW": 3.0, "conductivity_at_300_K_with_part_of_the_scattering_W_per_m_K": {"the change of mass alone": 194, "the change of the bonds alone": 267}, "other_conductivities_W_per_m_K": {"across c, at 300 K": {"pure": 374, "with_defects": 175}, "along c, at 300 K": {"pure": 385, "with_defects": 185}, "at 200 K": {"pure": 749, "with_defects": 220}, "at 400 K": {"pure": 249, "with_defects": 147}, "at 600 K": {"pure": 146, "with_defects": 105}, "with boundaries that limit free paths to 20 nm, at 300 K": {"pure": 56.8, "with_defects": 46.2}, "with boundaries that limit free paths to 100 nm, at 300 K": {"pure": 162, "with_defects": 100}, "with boundaries that limit free paths to 1000 nm, at 300 K": {"pure": 312, "with_defects": 150}}, "below_which_half_of_the_heat_is_carried_by_relaxation_times_at_300_K": {"frequency_THz": {"pure": 11}, "free_path_nm": {"pure": 92}}, "mean_scattering_rates_of_phonons_at_300_K_per_ns": {"3 THz": {"by_the_defects": 5.2, "by_their_mass_alone": 3.6, "by_their_bonds_alone": 0.22, "in_the_pure_crystal": 12}, "4 THz": {"by_the_defects": 41, "by_their_mass_alone": 21, "by_their_bonds_alone": 0.79, "in_the_pure_crystal": 22}, "6 THz": {"by_the_defects": 330, "by_their_mass_alone": 380, "by_their_bonds_alone": 5.5, "in_the_pure_crystal": 51}, "8 THz": {"by_the_defects": 91, "by_their_mass_alone": 110, "by_their_bonds_alone": 30, "in_the_pure_crystal": 75}, "12 THz": {"by_the_defects": 70, "by_their_mass_alone": 51, "by_their_bonds_alone": 53, "in_the_pure_crystal": 73}, "16 THz": {"by_the_defects": 76, "by_their_mass_alone": 73, "by_their_bonds_alone": 32, "in_the_pure_crystal": 85}}}, "lowest_resonance": {"frequency_THz": 5.2}, "the_guest's_neighbours": [{"to": "3 O", "distance_Å": 1.8, "stretching_constant_eV_per_Å2": 17.7}, {"to": "1 O", "distance_Å": 1.81, "stretching_constant_eV_per_Å2": 15.8}], "Be's_neighbours_in_the_pure_crystal": [{"to": "3 O", "distance_Å": 1.64, "stretching_constant_eV_per_Å2": 5.5}, {"to": "1 O", "distance_Å": 1.65, "stretching_constant_eV_per_Å2": 5.1}], "principal_stiffnesses_against_moving_that_atom_alone_eV_per_Å2": {"Ga": [27.4, 31.2, 31.2], "Be in the pure crystal": [16.7, 17.8, 17.8]}}, "PBEsol": {"mean_conductivity_at_300_K_without_free_carriers_W_per_m_K": {"pure": 366, "1e17 per cm³": 366, "1e18 per cm³": 360, "1e19 per cm³": 317, "1e20 per cm³": 177, "1e21 per cm³": 48.1}, "defects_per_cm3_that_lower_it_by": {"a tenth": 6.9e+18, "half": 9.2e+19}, "with_1e20_defects_per_cm3": {"fall_at_300_K_percent": 52, "added_thermal_resistivity_at_300_K_m_K_per_kW": 2.9, "conductivity_at_300_K_with_part_of_the_scattering_W_per_m_K": {"the change of mass alone": 188, "the change of the bonds alone": 265}, "other_conductivities_W_per_m_K": {"across c, at 300 K": {"pure": 362, "with_defects": 173}, "along c, at 300 K": {"pure": 376, "with_defects": 185}, "at 200 K": {"pure": 738, "with_defects": 223}, "at 400 K": {"pure": 241, "with_defects": 144}, "at 600 K": {"pure": 140, "with_defects": 102}, "with boundaries that limit free paths to 20 nm, at 300 K": {"pure": 55.7, "with_defects": 45.5}, "with boundaries that limit free paths to 100 nm, at 300 K": {"pure": 158, "with_defects": 98.1}, "with boundaries that limit free paths to 1000 nm, at 300 K": {"pure": 301, "with_defects": 146}}, "below_which_half_of_the_heat_is_carried_by_relaxation_times_at_300_K": {"frequency_THz": {"pure": 10}, "free_path_nm": {"pure": 91}}, "mean_scattering_rates_of_phonons_at_300_K_per_ns": {"3 THz": {"by_the_defects": 6.3, "by_their_mass_alone": 4.3, "by_their_bonds_alone": 0.22, "in_the_pure_crystal": 12}, "4 THz": {"by_the_defects": 56, "by_their_mass_alone": 26, "by_their_bonds_alone": 0.81, "in_the_pure_crystal": 22}, "6 THz": {"by_the_defects": 250, "by_their_mass_alone": 360, "by_their_bonds_alone": 5.9, "in_the_pure_crystal": 49}, "8 THz": {"by_the_defects": 78, "by_their_mass_alone": 92, "by_their_bonds_alone": 37, "in_the_pure_crystal": 70}, "12 THz": {"by_the_defects": 71, "by_their_mass_alone": 56, "by_their_bonds_alone": 46, "in_the_pure_crystal": 74}, "16 THz": {"by_the_defects": 74, "by_their_mass_alone": 74, "by_their_bonds_alone": 30, "in_the_pure_crystal": 94}}}, "lowest_resonance": {"frequency_THz": 5.0}, "the_guest's_neighbours": [{"to": "3 O", "distance_Å": 1.8, "stretching_constant_eV_per_Å2": 16.6}, {"to": "1 O", "distance_Å": 1.82, "stretching_constant_eV_per_Å2": 14.8}], "Be's_neighbours_in_the_pure_crystal": [{"to": "3 O", "distance_Å": 1.65, "stretching_constant_eV_per_Å2": 5.6}, {"to": "1 O", "distance_Å": 1.65, "stretching_constant_eV_per_Å2": 5.1}], "principal_stiffnesses_against_moving_that_atom_alone_eV_per_Å2": {"Ga": [25.7, 29.0, 29.0], "Be in the pure crystal": [16.0, 17.0, 17.0]}}}, "agreement": "At 300 K, 1e20 of these defects per cm³ lower the mean conductivity by 52% in r²SCAN, 53% in HSE06 and 52% in PBEsol. So the methods agree closely on the added resistivity, whose largest value is 1.06 times the smallest. Beside that of the Be that it replaces, the guest's mean stiffness is 82% higher in r²SCAN, 72% higher in HSE06 and 67% higher in PBEsol. In every method the change of mass alone scatters more than that of the bonds. The lowest resonance is at 5.2 THz in r²SCAN, 5.2 THz in HSE06 and 5.0 THz in PBEsol.", "structure": {"host": {"cell_in_Å": {"r²SCAN": {"a": 2.693, "c": 4.374}, "HSE06": {"a": 2.684, "c": 4.36}, "PBEsol": {"a": 2.694, "c": 4.376}}, "sites_in_r²SCAN": [["Be", "2b", 0.3333, 0.6667, 0.0001], ["O", "2b", 0.3333, 0.6667, 0.3779]], "starting_structure": "a measured one from the Crystallography Open Database"}, "the_guest's_place_in_r²SCAN_as_fractions_of_the_cell": [0.334, 0.667, 0.995], "nearby_atoms_in_r²SCAN_in_Å_from_the_guest_with_x_along_a_and_y_in_the_plane_of_a_and_b": [["Ga", 0.0, 0.0, 0.0], ["O", 1.49, -0.86, -0.57], ["O", 0.0, 1.72, -0.57], ["O", -1.49, -0.86, -0.57], ["O", 0.0, 0.0, 1.82], ["O", 0.0, 0.0, -2.65], ["Be", 1.39, -0.81, -2.24], ["Be", 0.0, 1.61, -2.24], ["Be", -1.39, -0.8, -2.24], ["Be", -1.39, 2.4, 0.03], ["Be", 1.38, -2.4, 0.03], ["Be", 2.77, 0.0, 0.03], ["Be", 1.39, 2.4, 0.03], ["Be", -2.77, 0.0, 0.03], ["Be", -1.39, -2.4, 0.03], ["Be", 1.39, -0.8, 2.28], ["Be", 0.0, 1.61, 2.28], ["Be", -1.39, -0.8, 2.28]]}, "notes": {"on all the methods": ["These values are for this defect alone, spread at random, with no clusters or precipitates. The higher concentrations may be far more than the crystal can dissolve.", "A charged defect comes with free carriers or with other defects that balance its charge, and their own scattering is left out, as is any heat that carriers conduct. For a shallow dopant, the free carriers can scatter more than the dopant does.", "The charge's pull on the ions is included only within the supercell. In 16 tests in r²SCAN, carrying it on to 11 Å by Coulomb's law typically raised the added resistivity by about 10% (from −4 to +21%), so it's probably a little low here, unless other charges screen that pull. The rates at the lowest frequencies typically rose by half, and at most nearly threefold, while some others fell. In 56 more tests it moved the lowest resonance by over 10% in about a tenth, and at most by a factor of two.", "Spin–orbit coupling is left out.", "In r²SCAN, the added resistivity at 1e20 per cm³ changes by 0.97% without the finest mesh of wavevectors, by relaxation times, and by 1.1% if the second neighbours' own force constants come from the strain alone.", "The pure crystal's own force constants and scattering rates were calculated once beforehand, in 112 core-hours, which the runs below leave out.", "VASP prints its BRMIX warning once in a charged cell's first, rough run, since that starts from neutral atoms' density. That one is harmless."]}, "run_times": ["r²SCAN relaxation in VASP (72 atoms): 678 s on 32 vCPUs (AMD EPYC).", "r²SCAN relaxation in VASP, 2 runs (72 to 192 atoms): 201 to 2,257 s each on 16 vCPUs (AMD EPYC).", "r²SCAN force constants in VASP, 3 runs (72 to 192 atoms): 1,161 to 3,067 s each on 16 vCPUs (AMD EPYC, Intel Xeon).", "the change in the force constants, and the supercell's stability, 4 runs: 1 to 2 s each on 4 vCPUs (AMD EPYC, Intel Xeon).", "the T-matrix, and the Boltzmann equation in phono3py, 3 runs: 192 to 304 s each on 16 vCPUs (AMD EPYC, Intel Xeon).", "the scattering's phase shifts, for any resonances, 3 runs: 62 to 71 s each on 16 vCPUs (Intel Xeon).", "HSE06 relaxation in VASP (72 atoms): 224 s on 16 vCPUs (AMD EPYC).", "HSE06 force constants in VASP (72 atoms): 1,137 s on 16 vCPUs (AMD EPYC).", "PBEsol relaxation in VASP (72 atoms): 66 s on 16 vCPUs (AMD EPYC).", "PBEsol force constants in VASP (72 atoms): 289 s on 16 vCPUs (AMD EPYC)."]}